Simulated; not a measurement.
{"series": "AlH3(N(CH3)3)* → AlH3* + N(CH3)3* on Ir(111)", "what_changes": "the layer that covers the face", "about": "These values are gathered from the members' own records, and the series may have further members that aren't given here. A pair of members is compared in the methods that have both. The methods disagree on it if two put it in opposite orders, each by more than any stated margin, and it's otherwise too close to tell if one is within that margin. Signs are counted likewise. A percentage is null where the mean size is within the margin. Agreement between methods doesn't show that they're right.", "quantities": [{"quantity": "the top above the free molecule, in eV", "methods_and_checks": ["Plane-wave PAW DFT. rev-vdW-DF2 made the structures and vibrations, from starts that learned potentials proposed, and r²SCAN+rVV10, optB88-vdW and RPBE are single points on those structures. optB88-vdW is close kin to rev-vdW-DF2, so their agreement shows little. RPBE has no dispersion, so it binds large fragments too weakly, to the slab and to each other. A star marks what is adsorbed. Energies are electronic, with no zero-point energy unless they say so. PET-MAD ran with D3 dispersion. A covered cell keeps its whole layer, and no barrier to getting through that is counted. Against 15 barriers of small molecules on Ru, Rh, Ir and NiAl, derived from measurements (three are those of functionals that match molecular beams, one of them RPBE), the mean absolute error was 0.41 eV (46% of the mean size) in rev-vdW-DF2, 0.50 (55%) in r²SCAN+rVV10, 0.35 (39%) in optB88-vdW and 0.16 (18%) in RPBE. On average rev-vdW-DF2 put the 7 from the gas 0.56 eV (77%) too low, the 5 splittings on the surface 0.29 eV (31%) too low and the 3 recombinations 0.28 eV (22%) too high. In rev-vdW-DF2, 29 differences between them of over 0.2 eV (0.87 on average) were 58% off, and 86% had the right sign. So rev-vdW-DF2 missed our pass mark (0.2 eV and 25%, with differences under 50% off and 85% right in sign). RPBE met it. Trends between faces are barely tested. No measured case had a halogen, a precursor or a large ligand, or was on Mo or a silicide. That check is of clean faces. Among spectators only two values were checked, water's binding among O on Ru and CO's barrier to burning among O on Rh (with 0.44 of a layer, against the measured 0.5), and the mean absolute error was 0.18 eV (20% of the mean size) in rev-vdW-DF2, 0.33 (37%) in r²SCAN+rVV10, 0.18 (21%) in optB88-vdW and 0.27 (30%) in RPBE. These are too few for a pass."], "members": [{"member": "none", "note": "On the lowest proposed path DFT couldn't converge this step's saddle, so the barrier is only an estimate, which may be too high or too low.", "rev-vdW-DF2": -2.7, "r²SCAN+rVV10": -3.29, "optB88-vdW": -2.5, "RPBE": -1.77}, {"member": "hfac*, 3 in the cell, or 1.9 a nm² (hfac is hexafluoroacetylacetonate, C5HO2F6)", "note": "On the lowest proposed path DFT couldn't converge this step's saddle, so the barrier is only an estimate, which may be too high or too low. Its own record lists doubts.", "r²SCAN+rVV10": -3.2, "optB88-vdW": -2.54, "RPBE": -0.63}, {"member": "Me-amd*, 4 in the cell, or 2.5 a nm² (Me-amd is N,N'-dimethylacetamidinate, C4H9N2)", "note": "Its own record lists doubts.", "rev-vdW-DF2": -1.98, "optB88-vdW": -1.82, "RPBE": 0.53}, {"member": "acac*, 5 in the cell, or 3.1 a nm² (acac is acetylacetonate, C5H7O2)", "note": "On the lowest proposed path DFT couldn't converge this step's saddle, so the barrier is only an estimate, which may be too high or too low. Its own record lists doubts. ", "rev-vdW-DF2": -1.95, "r²SCAN+rVV10": -2.36, "optB88-vdW": -1.81, "RPBE": -0.72}, {"member": "Cl*, 7 in the cell, or 6.8 a nm²", "note": "On the lowest proposed path DFT couldn't converge this step's saddle, so the barrier is only an estimate, which may be too high or too low. Its own record lists doubts.", "rev-vdW-DF2": -2.8, "r²SCAN+rVV10": -3.19, "optB88-vdW": -2.7, "RPBE": -2.07}, {"member": "Al*, 12 in the cell, or 11.6 a nm²", "note": "Its own record lists doubts.", "rev-vdW-DF2": -0.97, "r²SCAN+rVV10": -1.39, "optB88-vdW": -0.96, "RPBE": -0.13}, {"member": "F*, 12 in the cell, or 11.6 a nm²", "note": "On the lowest proposed path DFT couldn't converge this step's saddle, so the barrier is only an estimate, which may be too high or too low. Its own record lists doubts.", "rev-vdW-DF2": -3.8, "r²SCAN+rVV10": -4.34, "optB88-vdW": -3.66, "RPBE": -2.93}]}]}